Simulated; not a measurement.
{"formula": "Sr4Al6WO16", "space_group": "I-43m", "property": "electronic permittivity and Born charges", "method": {"name": "HSE06 perturbation theory, with the ions held, on the structure from r²SCAN", "program": "dft", "known_error": "In our tests of HSE06 on 19 crystals without moments, the electronic permittivity was typically 2% from the measured one, and at worst 35% too low."}, "notes": ["The indices and the reflectance, at normal incidence, hold well below the gap and above the vibrations, and the polarisability is by Clausius and Mossotti's relation.", "Tensors have x along a and y in the plane of a and b, and a Born tensor is that of the atom at its site's listed position, with a row for each direction of the field. An element's sites are numbered in the structure's order.", "The values leave out spin–orbit coupling.", "The remaining notes are on the crystal's structure and ground state.", "In a wide-gap oxide of Ti, V, Nb, Ta, Mo or W, the gap in r²SCAN is typically 0 to 15% below the measured edge of absorption, by our tests."], "caution": "Some of these results are doubtful; see the notes after them.", "values": {"electronic_permittivity": 2.53, "refractive_index": 1.59, "principal_refractive_indices": [1.59, 1.59, 1.59], "birefringence": 0.0, "reflectance_below_the_gap": 0.052, "electronic_polarisability_Å3_per_formula_unit": 34.9, "electronic_permittivity_tensor": [[2.53, 0, 0], [0, 2.53, 0], [0, 0, 2.53]], "born_charges_e": [{"site": "Sr", "mean": 2.49, "tensor": [[2.49, -0.04, -0.04], [-0.04, 2.49, -0.04], [-0.04, -0.04, 2.49]]}, {"site": "Al", "mean": 2.49, "tensor": [[2.24, 0, 0], [0, 2.62, 0.09], [0, -0.09, 2.62]]}, {"site": "W", "mean": 3.6}, {"site": "O1", "mean": -1.58, "tensor": [[-1.58, -0.86, -0.86], [-0.86, -1.58, -0.86], [-0.86, -0.86, -1.58]]}, {"site": "O2", "mean": -1.85, "tensor": [[-1.9, 0.5, 0.07], [0.5, -1.9, 0.07], [-0.04, -0.04, -1.74]]}]}, "structure": {"cell": {"a": 9.533}, "sites": [["Sr", "8c", 0.2469, 0.2469, 0.2469], ["Al", "12d", 0.25, 0.5, 0], ["W", "2a", 0, 0, 0], ["O", "8c", 0.3927, 0.3927, 0.3927], ["O", "24g", 0.1583, 0.1583, 0.4965]], "relaxed_in": "r²SCAN", "starting_structure": "a calculated one from the Materials Project"}, "ground_state": {"method": "r²SCAN", "program": "dft", "energy_above_hull_meV_per_atom": 22, "magnetic_order": "none"}, "notes_on_the_results": {"notes": ["The structure's stability wasn't tested in HSE06. In r²SCAN a vibration at Γ is imaginary, at 69i cm⁻¹."]}, "run_times": {"this_property": ["HSE06 single point (27 atoms, 2×2×2 k-mesh): 16 s on 16 vCPUs (AMD EPYC).", "HSE06 DFPT permittivity and Born charges with their ground state (27 atoms, 2×2×2 k-mesh): 2.3 min on 16 vCPUs (AMD EPYC).", "Together these used 41 vCPU-minutes."]}}